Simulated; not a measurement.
{"formula": "Sr2TaN3", "space_group": "C2/c", "property": "point defect", "of": {"defect": "interstitial H"}, "method": {"name": "DD-RSH-CAM supercell at one k-point, with the atoms held where r²SCAN left them after a search in PBEsol, and corrected for its size", "program": "VASP 6.6.1, with our DFT code for the band gap and the permittivities, and pydefect 0.10.1 for the correction", "known_error": "Hydrogen's levels were 0.13 eV from measured ones on average in eight semiconductors, though in wide gaps it came out deep where a shallow state is also seen."}, "notes": ["Charges from +1 to −1 were calculated, in a supercell of 72 atoms whose images lie 10.6 Å apart. There, at one mean-value k-point, away from Γ, VASP relaxed eleven defect structures with PBEsol, and then, with r²SCAN, the best at each charge that the defect held. A relaxation stops, often at its first step in the second functional, once it is predicted to gain under 4 meV more in the first or 8 meV in the second, and that gain is counted. One that runs out of steps may have up to 50 meV left. The size correction (after Kumagai and Oba) uses a static permittivity of 12.4 to 15.8 by axis.", "VASP then ran DD-RSH-CAM on four of the defect's structures and on the perfect cell, with the atoms held. Those are the states that were stable in r²SCAN or might become so, and the hybrid hasn't tested any other charge. The valence-band top is the perfect cell's highest level, moved by r²SCAN's step from its k-point to the true top, and the gap of 4.0 eV is DD-RSH-CAM's by our DFT code. These values leave out spin–orbit coupling, which hardly changes the ground state's gap. DD-RSH-CAM's share of exact exchange falls from 100% at short range to 19% at long range, which is the inverse of the crystal's electronic permittivity, and is half way between at 0.4 Å. Where a band edge is made of d levels whose shell isn't full, DD-RSH-CAM's gap can be far too wide: by 1 to 3 eV in the monoxides from MnO to NiO (Liu et al., 2020, J. Phys.: Condens. Matter 32, 015502). In our tests it is 0.7 eV too wide in TiO₂, whose shell is empty, and in LiCoO₂, whose cobalt has no moment, it is 6.5 eV where HSE06 gives 4.2.", "Only its likeliest places were calculated, so a lower one may have been missed. Only the nearest neighbours are listed, so longer bonds may be left out.", "The remaining notes are on the crystal's structure and ground state.", "The gap in r²SCAN is typically 20 to 30% too narrow, by our tests."], "values": {"host_band_gap_eV": 4.0, "stable_charges": [1, -1], "transition_levels": [{"charges": "+1/-1", "above_valence_band_eV": 2.74, "below_conduction_band_eV": 1.26}]}, "structure": {"cell": {"a": 6.014, "b": 11.276, "c": 12.593, "beta": 92.23}, "sites": [["Sr", "8f", 0.2309, 0.116, 0.4234], ["Sr", "8f", 0.2445, 0.2013, 0.8594], ["Ta", "8f", 0.2347, 0.4982, 0.3364], ["N", "4e", 0, 0.5822, 0.25], ["N", "4e", 0, 0.9999, 0.25], ["N", "8f", 0.1714, 0.3373, 0.3745], ["N", "8f", 0.2117, 0.0934, 0.0411]], "relaxed_in": "r²SCAN", "starting_structure": "a measured one from the Crystallography Open Database"}, "ground_state": {"method": "r²SCAN", "program": "our DFT code", "energy_above_hull_meV_per_atom": 0, "magnetic_order": "none"}, "notes_on_the_results": {"notes": ["As the Fermi level rises through the gap, the defect's charge goes from +1 to −1. (+1/−1) lies 2.74 eV above the valence-band top and 1.26 eV below the conduction-band bottom. It takes more than one electron at once (negative U), and there the charge 0 lies 0.45 eV higher.", "Counting from the valence-band top, the study from r²SCAN's energies, in HSE06's gap of 3.5 eV, has (+1/−1) at 2.25 eV. That puts (+1/−1) 1.26 eV below HSE06's conduction-band bottom.", "At a charge of +1, it has 1 N at 1.03 Å. At a charge of −1, it has 2 Ta at 1.90 to 2.25 Å, 2 Sr at 2.15 to 2.31 Å and 1 N at 2.29 Å.", "The remaining notes are on the crystal's structure and ground state.", "An estimate puts this formula's other structure higher. It rests on a stored DFT result in our DFT code's r²SCAN+rVV10, shifted by a fit to the scale of our DFT code's r²SCAN. Only the shift depends on a structure that a learned potential relaxed."]}, "run_times": {"this_property": ["Our DFT code, r²SCAN DFPT permittivity and Born charges with their ground state (24 atoms, 40 k-points, further k-points of its own for the field's response): 41 s on 16 vCPUs (AMD EPYC).", "Our DFT code, RPA@r²SCAN dielectric matrix at one q-point with its ground state (24 atoms, 3 k-points, 1,780 empty bands, 150 eV screening cutoff): 91 s on 16 vCPUs (AMD EPYC).", "Our DFT code, DD-RSH-CAM single point (24 atoms, 24 k-points): 3.4 min on 16 vCPUs (AMD EPYC).", "Our DFT code, DD-RSH-CAM's screened stand-in single point with band energies (24 atoms, 24 k-points, bands at 6 k-points): 5.0 min on 16 vCPUs (AMD EPYC).", "Our DFT code, r²SCAN single point (24 atoms, 24 k-points): 18 s on 4 vCPUs (AMD EPYC).", "Our DFT code, HSE06 single point with band energies (24 atoms, 24 k-points, bands at 6 k-points): 3.8 min on 16 vCPUs (AMD EPYC).", "Our DFT code, r²SCAN single point with band energies (24 atoms, 50 k-points, bands at 4 k-points): 10 s on 16 vCPUs (AMD EPYC).", "Our DFT code, r²SCAN DFPT Γ-point phonons, permittivity and Born charges with their ground state (24 atoms, 40 k-points, further k-points of its own for the field's response): 67 s on 16 vCPUs (AMD EPYC).", "pydefect, finite-size charge corrections, 19 runs: 1 to 4 s each on 4 vCPUs, summing to 49 s.", "Its runs, timed or not, include those on the perfect crystal, and the semilocal search for the defect's structures."]}}